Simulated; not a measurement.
{"formula": "YNi3Cu2", "space_group": "P6/mmm", "property": "orbital make-up of the electronic states", "method": {"name": "r²SCAN, with Löwdin's projections of the states", "program": "our DFT code", "known_error": "In our tests on 61 crystals, our DFT code and VASP agreed within 0.05 eV on a centre and 1 point on a share nine times in ten, but another choice of orbitals often changes a share by 10 to 60% of itself, and typically moves a centre by 0.1 eV, or by 0.3 for an early metal's d and 0.7 for a metal's p."}, "notes": ["Our DFT code projects the states on free atoms' orbitals, made orthogonal by Löwdin's method, and our own script averages over energy, so counts and shares are approximate.", "A shell's centre is the mean energy of the middle 80% of its filled states, over all its element's atoms, and its marks are the means around their 10% and 90% points. Its count includes its share of the bonds, so a formally empty shell has one too.", "Energies are from the Fermi level, and states are counted down to −12 eV, or −17 for Y 4d. A shell may have gaps between its marks, so its centre is a mean and needn't be a level. Weight in a distant band can pull a mark far out, and the centre too.", "Densities of states are of both spins, and are converged to about 5%, except beside narrow peaks and in dips. Those at the Fermi level are averaged over about 0.1 eV, so beside a steep edge they take in its tail.", "The rest of the states lies in shells that aren't named, such as most elements' outer s, or in no orbital, as between the atoms. Most metals' empty p shells aren't projected on, so their neighbours' counts and shares take in part of that weight.", "The d shell of Y is wide enough to take in part of the neighbours' states, so its weight in the filled states and at the Fermi level can be too high."], "values": {"filled_shells": {"Y 4d": {"electrons_per_atom": 2.2, "centre_eV": -2.93, "lower_mark_eV": -5.4, "upper_mark_eV": -0.9}, "Ni 3d": {"electrons_per_atom": 8.9, "centre_eV": -1.67, "lower_mark_eV": -3.5, "upper_mark_eV": -0.5}, "Cu 3d": {"electrons_per_atom": 9.7, "centre_eV": -3.41, "lower_mark_eV": -4.3, "upper_mark_eV": -1.7}}, "states_at_the_fermi_level_per_eV_per_atom": 0.65, "mean_states_per_eV_per_atom_in_ranges_from_the_fermi_level": {"−1.5 to 0 eV": 1.69, "−0.3 to 0 eV": 0.73, "0 to 0.3 eV": 0.56, "0 to 1.5 eV": 0.54}, "shares_at_the_fermi_level_percent": {"Ni 3d": 63, "Y 4d": 10, "Cu 3d": 5, "the rest": 21}, "states_at_the_fermi_level_per_eV_per_atom_of_its_element": {"Y 4d": 0.4, "Ni 3d": 0.82, "Cu 3d": 0.11}}, "structure": {"cell": {"a": 4.91, "c": 3.92}, "sites": [["Y", "1a", 0, 0, 0], ["Ni", "3g", 0.5, 0, 0.5], ["Cu", "2c", "1/3", "2/3", 0]], "relaxed_in": "r²SCAN", "starting_structure": "a calculated one from the Alexandria database"}, "ground_state": {"method": "r²SCAN", "program": "our DFT code", "energy_above_hull_meV_per_atom": 6, "magnetic_order": "none"}, "notes_on_the_results": {"notes": ["Within 1.5 eV of the Fermi level the density of states, per eV and atom and averaged over about 0.1 eV, is highest (2.36) at −1.45 eV. It stays above half of that from −2.23 to −0.33 eV, which reaches beyond those 1.5 eV. Within 1.5 eV of the Fermi level it is lowest (0.38) at +0.40 eV."]}, "run_times": {"this_property": ["Our DFT code, r²SCAN single point with density of states (6 atoms, 576 k-points, 4,352-point k-mesh for the density of states): 35 s on 4 vCPUs (AMD EPYC)."]}}